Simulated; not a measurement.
{"formula": "Cs2O", "space_group": "R-3m", "property": "point defect", "of": {"defect": "Ba on Cs's site"}, "method": {"name": "r²SCAN+rVV10 supercell at one k-point, searched from several starting structures in PBEsol, relaxed in VASP, given its energies by single points in our DFT code, corrected for its size, and set against HSE06's band edges", "program": "VASP 6.6.1 for the supercells' structures, with our DFT code for their energies, our DFT code for the band edges and the permittivity, and pydefect 0.10.1 for the correction", "known_error": "Twenty donors' levels were 0.15 eV from measured ones on average, but the seven deeper than 0.1 eV were 0.4 off and the worst 1.4; formation energies were 0.5 eV off for Schottky and Frenkel pairs, nearly all in halides, and a like calculation of neutral oxygen vacancies was 0.8 eV off. All those tests but the oxygen vacancies' had VASP's energies for the supercells, and not our DFT code's. The cells weren't relaxed again in our DFT code, which would usually change the energies only slightly. A capture's relaxation and emission peak are more sensitive to that."}, "notes": ["Charges from +1 to −1 were calculated, in a supercell of 48 atoms whose images lie 11.5 Å apart. There, at one mean-value k-point, away from Γ, VASP relaxed twelve defect structures with PBEsol, and then, with r²SCAN+rVV10, the best at each charge that the defect held. A relaxation stops, often at its first step in the second functional, once it is predicted to gain under 4 meV more in the first or 8 meV in the second, and that gain is counted. One that runs out of steps may have up to 50 meV left. The size correction (after Kumagai and Oba) uses a static permittivity of 5.5 to 13.6 by axis.", "The remaining notes are on the crystal's structure and ground state.", "The gap in r²SCAN+rVV10 is typically 20 to 30% too narrow, by our tests."], "caution": "Some of these results are doubtful; see the notes after them.", "values": {"host_band_gap_eV": 2.26, "stable_charges": [1, 0], "further_charges_may_be_stable": true, "transition_levels": [{"charges": "+1/0", "above_valence_band_eV": 2.09, "below_conduction_band_eV": 0.18}], "formation_energy_with_fermi_level_at_valence_band_top_eV": {"+1": -1.41, "0": 0.68, "-1": 3.64}, "formation_energy_with_fermi_level_in_mid_gap_eV": -0.28, "growth_for_these_energies": {"favours_the_defect": "most", "chemical_potentials_from_elements_at_0_K_eV": {"Ba": -2.25, "Cs": -0.09}, "in_equilibrium_with": ["solid BaO from the Materials Project", "solid Cs₁₁O₃ from the Materials Project"]}, "unpaired_electrons": {"+1": 0, "0": 1}, "capture_of_a_carrier": {"charge_before": 0, "captures": "hole", "zero_phonon_line_eV": 2.09, "relaxation_energy_eV": 0.55, "mean_phonon_energy_meV": 21, "huang_rhys_factor": null, "classical_barrier_to_nonradiative_capture_eV": null, "emission_peak_if_radiative_eV": 1.54, "emission_width_at_300_K_eV": 0.41}}, "structure": {"cell": {"a": 4.132, "c": 19.421}, "sites": [["Cs", "6c", 0, 0, 0.2553], ["O", "3a", 0, 0, 0]], "relaxed_in": "r²SCAN+rVV10", "starting_structure": "a measured one from the Crystallography Open Database"}, "ground_state": {"method": "r²SCAN+rVV10", "program": "our DFT code", "energy_above_hull_meV_per_atom": 0, "magnetic_order": "none"}, "notes_on_the_results": {"notes": ["Aligned by the mean electrostatic potential, HSE06's valence-band top lies 0.58 eV below r²SCAN+rVV10's, and its conduction-band bottom 0.12 eV above r²SCAN+rVV10's, whose gap is 1.57 eV with the supercell's settings. Unless it is said below, a deep level stays put while those edges move, so its depth changes by that edge's shift.", "The formation energies and levels are from single points in our DFT code with r²SCAN+rVV10, at the same k-point, on the structures that VASP relaxed: the perfect cell's and the defect's at charges of +1, 0 and −1. The elements' energies are our DFT code's too, as the chemical potentials are. The structures, the spins, the orbitals that decide which states count and the relaxation that follows a capture are VASP's. So are r²SCAN's own gap and band edges above, and the energy by which the perfect crystal traps a carrier, which therefore compares only roughly with the energies here.", "At a charge of +1, it has 3 O at 2.45 Å, where Cs had 3 O at 2.83 Å. At a charge of 0, with one unpaired electron, it has 3 O at 2.49 Å, where Cs had 3 O at 2.83 Å, and lies 0.6 Å off the site.", "At a charge of 0 the defect can capture a hole from the valence-band top, which frees 2.09 eV. The atoms then move, by 10.6 amu^½ Å in mass-weighted distance, and give 0.55 eV to phonons, so the emission peaks at 1.54 eV. Of that relaxation, 0.23 eV is the correction for the cell's size, mostly for the ions' polarisation beyond it. The motion and its forces are only those within the cell. By the forces that set off that motion, the phonons' mean energy is 21 meV. That makes the band 0.25 eV wide at half its height in the cold, and 0.41 eV at 300 K. The classical barrier to capture and the Huang–Rhys factor are too sensitive to the small forces that were left on the initial structure to be given. Any error in HSE06's gap passes into these energies. Stiff modes rule the phonons' mean energy, and far softer ones the atoms' motion, so a Huang–Rhys factor made from that energy couldn't be trusted. The hole is taken from its band's edge, though by this method it first traps itself in this crystal, by 0.23 eV, which would lower the zero-phonon line by as much. In our tests in GaN, this method's emission peaks were 0.15 to 0.9 eV too low.", "At a charge of −1 the extra electrons spread widely from each of the search's usual starting structures that settled in PBEsol, whose conduction band lies too low. So four distorted starting structures were relaxed again at a k-point where that band lies 0.84 eV higher. None gave a settled structure with those electrons localised in the gap. A DX centre isn't ruled out.", "O₂ is taken as no richer than at 1000 K and 1 bar, and all else is at 0 K. With the Fermi level less than 1.41 eV above the valence-band top its energy is below zero, so it would form until it had pushed the Fermi level back.", "At a charge of −1, where it isn't stable, the last carriers may be the band's own, which only so small a cell holds near the defect. Only the nearest neighbours are listed, so longer bonds may be left out."]}, "run_times": {"this_property": ["Our DFT code, r²SCAN single point, 2 runs (3 atoms): 4 s (108 k-points) and 6 s (500 k-points) on 4 vCPUs (AMD EPYC).", "Our DFT code, r²SCAN single point with band energies, 3 runs (3 atoms, 108 k-points): from 4 s (bands at 11 k-points) to 5 s (bands at 19 k-points) on 4 vCPUs (AMD EPYC), summing to 14 s.", "Our DFT code, HSE06 single point with band energies (3 atoms, 108 k-points, bands at 1 k-point): 6 s on 16 vCPUs (AMD EPYC).", "Our DFT code, r²SCAN single point with band energies (3 atoms, 196 k-points, bands at 4 k-points): 3 s on 4 vCPUs (AMD EPYC 9R45).", "Our DFT code, r²SCAN DFPT Γ-point phonons, permittivity and Born charges with their ground state (3 atoms, 196 k-points, further k-points of its own for the field's response): 29 s on 4 vCPUs (Intel Xeon Platinum 8488C).", "pydefect, finite-size charge corrections, 13 runs: 2 to 3 s each on 4 vCPUs, summing to 30 s.", "Our DFT code, r²SCAN+rVV10 single point, 4 runs (48 atoms, 1 k-point): from 31 s to 72 s (both of those: charged cell) on 4 vCPUs (Intel Xeon), summing to 3.3 min.", "Our DFT code, r²SCAN+rVV10 single point with band energies (3 atoms, 196 k-points, bands at 4 k-points): 7 s on 4 vCPUs (Intel Xeon).", "Its runs, timed or not, include those on the perfect crystal, and any on an element, but not those behind its hull of competing phases."]}}